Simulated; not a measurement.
{"formula": "Li3CeNp2Se6", "space_group": "C2/m", "property": "effective masses", "method": {"name": "r²SCAN without spin–orbit coupling or phonons, as the bare bands' conductivity masses, averaged over each edge's carriers at 300 K", "program": "The DFT code and BoltzTraP2 26.3.1"}, "notes": ["A carrier's mass is the harmonic mean over directions.", "The distance to the next band is the least at one k-point, among the states within 0.1 eV of the edge.", "A density-of-states mass is that of one band with both spins which would hold as many carriers.", "The moments are held in their order, which a real crystal may have lost at 300 K. Another order, even of nearly the same energy, can halve or double a heavy mass.", "Values are capped at 50 mₑ. A heavier mass is only rough, and the interpolation's noise can make it far too light.", "In reality an actinide's 5f bands are much changed by spin–orbit coupling and by correlation, which are left out, so the figures for any edge that is made of them are only a rough guide.", "Coordinates of k are in the reciprocal axes of the conventional cell.", "The remaining notes are on the crystal's structure and ground state.", "r²SCAN leaves the 4f electron of trivalent Ce at the Fermi level, which can make an insulator a metal. A partly filled 4f shell has several states in r²SCAN, and a calculation can end in one that is up to 0.1 eV per atom above the lowest.", "A partly filled 5f shell has several states in r²SCAN, and a calculation can end in one that is up to 0.1 eV per atom above the lowest, with another gap and another ranking of the magnetic orders.", "The ground state's moments on neptunium are the spins alone, without the orbital moments that spin–orbit coupling brings. The real moments on neptunium, and their order, may be quite different, or they may vanish.", "r²SCAN puts the filled 5f levels of neptunium too high and the empty ones too low, so the real gap may be much wider than r²SCAN's.", "With spin–orbit coupling a gap in r²SCAN is usually too narrow, so it needn't be nearer the real one than the gap without.", "r²SCAN can choose the wrong magnetic order, or give one to a crystal that really has none."], "caution": "Some of these results are doubtful; see the notes after them.", "structure": {"cell": {"a": 7.278, "b": 12.648, "c": 6.948, "beta": 110.4}, "sites": [["Li", "2a", 0, 0, 0], ["Li", "4g", 0, 0.3307, 0], ["Ce", "2d", 0, 0.5, 0.5], ["Np", "4h", 0, 0.1663, 0.5], ["Se", "4i", 0.249, 0, 0.758], ["Se", "8j", 0.2463, 0.1684, 0.2431]], "relaxed_in": "r²SCAN", "starting_structure": "a calculated one from the Alexandria database"}, "values": {"electron_mass_mₑ": 0.51, "electron_masses_by_direction_mₑ": {"along a": 0.36, "normal to the ab plane": 0.6, "along b": 0.67}, "electron_density_of_states_mass_mₑ": 0.75, "effective_density_of_conduction_states_at_300_K_per_cm3": 1.6e+19, "conduction_bottom_at": "zone-boundary point k = (0.5, 0.5, −0.5)", "distance_to_the_next_conduction_band_of_its_spin_eV": 0.23, "distance_to_the_conduction_bottom_of_the_other_spin_eV": 0.46, "hole_mass_mₑ": "over 50", "hole_masses_by_direction_mₑ": {"at 3° from a": 44, "along b": "over 50", "at 3° from the normal to the ab plane": "over 50"}, "hole_density_of_states_mass_mₑ": 16, "effective_density_of_valence_states_at_300_K_per_cm3": 1.6e+21, "valence_top_at": "Γ", "distance_to_the_next_valence_band_of_its_spin_eV": 0.15, "distance_to_the_valence_top_of_the_other_spin_eV": 1.55}, "ground_state": {"method": "r²SCAN", "program": "dft", "energy_above_hull_meV_per_atom": 6, "magnetic_order": "ferromagnetic", "kind_of_order_is_decided_in_this_method": false}, "notes_on_the_results": {"notes": ["Holes, whose edge lies at Γ: 43.6 mₑ at 3° from a, 580 along b and 920 at 3° from the normal to the ab plane, with a harmonic mean of 120. Their density-of-states mass, that of one band with both spins which would hold as many carriers as all their valleys do, is 15.9 mₑ. At the edge's own wavevector, the next band of its spin lies 0.15 eV lower. Among the states within 0.1 eV of the edge, that vertical distance is no smaller. The other spin's edge lies about 1.55 eV lower.", "HSE06 puts the conduction bottom at zone-boundary point k = (0, 1, 0), so the electrons' masses may differ from these.", "The gap of these bands, 0.60 eV, is well under HSE06's, 1.35, so their edges may be other states than the real ones, or have other shapes.", "The conduction band may be cerium's 4f, which r²SCAN misplaces.", "The remaining notes are on the crystal's structure and ground state.", "The magnetic order is undecided, since the states that were compared may fill their orbitals differently."], "on_the_method": {"known_error": "We have no test on magnets or on bands as narrow as its holes', whose masses depend strongly on the functional, and whose real carriers often hop as small polarons."}}, "run_times": {"this_property": ["r²SCAN single point with band energies, with its SCF unconverged (12 atoms, 135 k-points, bands at 63 k-points, spin-polarised): 3.1 min on 16 vCPUs (Intel Xeon).", "r²SCAN single point with band energies, 7 runs (12 atoms, 135 k-points, spin-polarised): from 2.1 min (bands at 132 k-points) to 6.2 min (bands at 63 k-points) on 16 vCPUs (Intel Xeon), summing to 26 min.", "BoltzTraP2, band interpolation and Boltzmann transport (12 atoms, 9 bands, 702 irreducible k-points): 34 s on 4 vCPUs (AMD EPYC).", "Together these used 7.9 vCPU-hours."]}}